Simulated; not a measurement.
{"property": "XPS core-level shifts at a defect", "host": "α-quartz SiO₂", "formula": "SiO2", "space_group": "P3_221", "defect": "vanadium (V, which isn't a vacancy) on a site of Si", "symbol": "V_Si(+1)", "charge": 1, "series": ["Core-level shifts of the host's atoms around a guest on a site of Si in α-quartz SiO₂"], "method": "Every value is calculated by DFT, and not measured, in the plane-wave PAW program VASP 6.6.1. The cell has 144 sites, on a lattice from r²SCAN in our DFT code, with one mean-value k-point, a cutoff of 410 eV and the PAW files O, Si_GW and V_sv. The start is the lowest state of this charge in an earlier search of many sites, shapes and spins, in r²SCAN and HSE06. Its relaxation is in the meta-GGA r²SCAN, as a closed shell. That state's bonds, charges and core levels are used to choose at most three atoms, within 5.5 Å of the defect. On that structure, r²SCAN, the screened hybrid HSE06 and the GGA PBEsol give each one's binding energy as the difference of two total energies (ΔSCF), without and with a whole core hole. Its electron leaves the cell, the valence electrons relax, and the atoms and the other core electrons are held. The hole has no spin, and there is no spin–orbit coupling. Such an energy holds a constant of the PAW file, so only its shift is given, from a reference in the same supercell. Our own code aligns each cell with the perfect one by its far atoms' core levels, and takes out the potential of a charged defect's images, as Kumagai and Oba's point charges (Phys. Rev. B 89, 195205) in the crystal's calculated static permittivity. Bader charges are from critic2, with the smooth valence density summed in the whole density's basins, so they can differ from all-electron ones. The warm-ups start from neutral atoms' density, which in a charged cell draws a harmless warning from VASP's mixer (BRMIX).", "definitions": "A positive shift is to a higher binding energy. It's that between two peaks of one sample, with one Fermi level, in the limit of few defects. A defect that moves the Fermi level also moves all the peaks together, which isn't counted. A charged defect's own potential is counted, with no screening by free carriers or by a nearby defect of the other sign. The initial-state part is from the Kohn–Sham core level in the ground state, and the screening part is the rest, which is negative where the electrons screen the hole better than at the reference. The final state is the one that an SCF with a closed shell reached, and there are no satellites, widths or intensities. Few atoms lie beside a dilute defect, so a shift doesn't show that its peak could be seen. A small v is a vacancy.", "lab_check": "This method missed its lab check, whose mark was a mean miss of 25%. On 36 shifts of a host's atom with one or two known bonds changed, r²SCAN's mean miss was 0.63 eV, or 56% of the measured shifts' mean size (59% in HSE06 and 52% in PBEsol). Of the 34 that were measured at 0.3 eV or more, it gave 33 the right sign and 1 almost no shift, but it gave the smaller shift of Si–H in silicon the wrong sign. All are lines of O, C, Si, Ge or As, so no metal's line was checked, and none was measured at a lone defect in a bulk crystal. They are of the same bond at a surface, at an interface or in a film, where its strain, screening and charge differ. Our shift was too large in 13 of the 14 where our defect was charged (mostly O–H), and too small in 15 of the 22 where it was neutral. On 6 shifts between two forms of a guest, mostly in heavily doped or implanted samples, r²SCAN's mean miss was 2.55 eV (89%), with every sign right. Most of that miss is from two shifts in SiO₂ between forms of opposite charge, which it made about 2.5 times too large.", "known_error": "In our tests in r²SCAN, a cell about twice as large moved 35 shifts at 16 charged defects by a mean 0.02 eV (1.5% of their mean size) and at most 0.08, and 12 shifts at 6 neutral ones by a mean 0.04 eV (6%) and at most 0.15, at a deep defect in silicon. A cutoff of 600 eV with harder PAW files for the light elements moved 20 shifts by a mean 0.01 eV (0.7%). Like atoms' core levels in the perfect cells differ by up to 0.04 eV, and mostly by under 0.01, so a shift of under 0.1 eV means little. Searching 47 defects again, with three times the random moves, found a state that was over 0.1 eV lower at 5 of their 154 stable charges (3%), all in oxides.", "notes": ["V's own line isn't given, as this defect is the reference for V's other forms in this crystal.", "In our tests on a few gas molecules, the frozen core of this PAW file for Si made Si 2p shifts about 10% larger than all-electron ΔSCF's in PySCF with bonds to F or Cl, and about 20% with bonds to O."], "lines": [{"line": "O 1s", "atom": "O3", "which": "the O whose bonds the defect changes most, or one of several such, which is on or near a site of its own, 1.7 Å from the nearest part of the defect", "neighbours_in_r²SCAN": "1 Si at 1.68 Å and 1 V at 1.70 Å", "Bader_charge_in_r²SCAN_e": -1.19, "against": "the line of O in the perfect crystal", "shift_eV": {"r²SCAN": 0.99, "HSE06": 1.1, "PBEsol": 0.94}, "agreement_between_methods": "The three methods agree on the sign. They span 0.16 eV, or 16% of their mean size.", "parts_in_r²SCAN_eV": {"initial_state": 2.26, "screening": -1.27}, "alignment_and_images_included_in_r²SCAN_eV": 0.72, "reference_sites_in_r²SCAN": [{"neighbours": "2 Si at 1.61 to 1.62 Å", "Bader_charge_e": -1.62}]}, {"line": "Si 2p", "atom": "Si6", "which": "of the Si at and around the defect, the one with the largest initial-state shift, which is on or near a site of its own, 3.2 Å from the nearest part of the defect", "neighbours_in_r²SCAN": "4 O at 1.60 to 1.68 Å", "Bader_charge_in_r²SCAN_e": 3.22, "against": "the line of Si in the perfect crystal", "shift_eV": {"r²SCAN": 0.96, "HSE06": 0.99, "PBEsol": 0.93}, "agreement_between_methods": "The three methods agree on the sign. They span 0.06 eV, or 6% of their mean size.", "parts_in_r²SCAN_eV": {"initial_state": 1.13, "screening": -0.17}, "alignment_and_images_included_in_r²SCAN_eV": 0.69, "reference_sites_in_r²SCAN": [{"neighbours": "4 O at 1.61 to 1.62 Å", "Bader_charge_e": 3.23}]}], "structure_in_r²SCAN": {"shape": "One V lies on a 4-fold site of Si, with 4 O at 1.70 to 1.71 Å.", "largest_force_eV_per_Å": 0.02, "triplet_above_the_closed_shell_at_this_structure_and_k_point_eV": 3.53, "nearest_and_most_shifted_atoms": {"columns": "atom, x, y and z (Å from the defect's middle), Bader charge (e), and initial-state shift (eV; O 1s and Si 2p) from its own site in the perfect crystal, or for one of the defect's own atoms from its reference", "rows": ["V1 0.000 0.000 0.000 +2.31 –", "O2 1.546 -0.225 -0.675 -1.19 +2.26", "O3 -0.580 -1.451 0.676 -1.19 +2.26", "O4 0.058 1.191 1.221 -1.20 +2.23", "O5 -1.059 0.544 -1.223 -1.20 +2.23", "Si6 2.551 0.346 -1.888 +3.22 +1.13", "Si7 -1.580 -2.038 1.885 +3.22 +1.12", "Si8 1.033 2.379 1.867 +3.23 +1.10", "Si9 -2.574 0.297 -1.873 +3.23 +1.10", "O10 1.922 1.710 -2.440 -1.61 +0.98", "O11 -2.449 -0.812 2.436 -1.61 +0.97", "O12 1.920 2.918 0.642 -1.61 +0.92", "O13 2.496 -0.785 2.407 -1.62 +0.75", "O14 -3.490 -0.204 -0.652 -1.61 +0.92", "O15 -0.568 -2.551 -2.415 -1.62 +0.74", "O16 1.936 1.702 3.004 -1.61 +0.92"]}, "primitive_cell_Å": ["4.9192 0.0000 0.0000", "-2.4596 4.2602 0.0000", "0.0000 0.0000 5.4160"], "supercell_matrix": [[-2, 1, 0], [-2, -3, 0], [2, 1, 2]], "nearest_image_Å": 13}, "run_times": ["r²SCAN relaxation in VASP, with core levels and a triplet's single point (144 atoms): 1,048 s on 16 vCPUs (AMD EPYC).", "r²SCAN relaxation of the perfect cell in VASP, with core levels and Bader charges (144 atoms): 271 s on 16 vCPUs (Intel Xeon).", "r²SCAN single point in VASP, and its Bader charges in critic2, 2 runs (144 atoms): 160 to 191 s each on 16 vCPUs (AMD EPYC).", "r²SCAN single points without a core hole and with each, in VASP, from a semilocal warm-up, 3 runs (144 atoms): 248 to 475 s each on 16 vCPUs (AMD EPYC, Intel Xeon).", "HSE06 single point without a core hole, in VASP, from a semilocal warm-up, 2 runs (144 atoms): 608 to 708 s each on 16 vCPUs (AMD EPYC).", "HSE06 single point with a core hole, in VASP, from a semilocal warm-up, 4 runs (144 atoms): 776 to 1,044 s each on 16 vCPUs (AMD EPYC, Intel Xeon).", "PBEsol single points without a core hole and with each, in VASP, from a semilocal warm-up, 3 runs (144 atoms): 152 to 305 s each on 16 vCPUs (AMD EPYC).", "PBEsol single point without a core hole, in VASP, from a semilocal warm-up (144 atoms): 74 s on 16 vCPUs (Intel Xeon)."]}